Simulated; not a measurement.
{"formula": "Ba8Al10O5(BO3)12", "space_group": "P-1", "property": "point defect", "of": {"defect": "Al on B's site", "site": ["B", "2i", 0.4035, 0.7153, 0.645]}, "method": {"name": "HSE06 supercell at one k-point, with the atoms held where r²SCAN left them after a search in PBEsol, and corrected for its size", "program": "VASP 6.6.1, with our DFT code for the band gap and the permittivities, and pydefect 0.10.1 for the correction"}, "notes": ["An electron that might trap itself beside it wasn't sought. This Al has its usual valence at a charge of 0, so at −2 the last electrons may be trapped on the host's atoms beside it. Only the nearest neighbours are listed, so longer bonds may be left out.", "The remaining notes are on the crystal's structure and ground state.", "The gap in r²SCAN is typically 20 to 30% too narrow, by our tests."], "caution": "Some of these results are doubtful; see the notes after them.", "structure": {"cell": {"a": 9.255, "b": 9.823, "c": 11.109, "alpha": 76.17, "beta": 73.37, "gamma": 78.04}, "sites": [["Ba", "2i", 0.2764, 0.448, 0.8558], ["Ba", "2i", 0.2891, 0.5565, 0.443], ["Ba", "2i", 0.2897, 0.072, 0.4465], ["Ba", "2i", 0.3041, 0.9251, 0.8476], ["Al", "2i", 0.0481, 0.1605, 0.0073], ["Al", "2i", 0.0797, 0.292, 0.7068], ["Al", "2i", 0.0839, 0.7888, 0.7035], ["Al", "2i", 0.3696, 0.863, 0.2045], ["Al", "2i", 0.3973, 0.3659, 0.1866], ["B", "2i", 0.0605, 0.9243, 0.3369], ["B", "2i", 0.0685, 0.426, 0.3344], ["B", "2i", 0.3195, 0.151, 0.0915], ["B", "2i", 0.3823, 0.6585, 0.0601], ["B", "2i", 0.401, 0.2154, 0.6562], ["B", "2i", 0.4035, 0.7153, 0.645], ["O", "1a", 0, 0, 0], ["O", "2i", 0.0344, 0.562, 0.3595], ["O", "2i", 0.0372, 0.0622, 0.3529], ["O", "2i", 0.053, 0.6355, 0.6663], ["O", "2i", 0.0594, 0.1353, 0.6659], ["O", "2i", 0.0593, 0.2857, 0.8665], ["O", "2i", 0.0746, 0.7686, 0.8643], ["O", "2i", 0.2041, 0.8472, 0.3304], ["O", "2i", 0.214, 0.3568, 0.3209], ["O", "2i", 0.2408, 0.1173, 0.0185], ["O", "2i", 0.2741, 0.3138, 0.6346], ["O", "2i", 0.2756, 0.8153, 0.6274], ["O", "2i", 0.3243, 0.2898, 0.0887], ["O", "2i", 0.3624, 0.7981, 0.0747], ["O", "2i", 0.3814, 0.554, 0.1672], ["O", "2i", 0.3953, 0.0429, 0.1674], ["O", "2i", 0.4039, 0.6351, 0.939], ["O", "2i", 0.4217, 0.5838, 0.6215], ["O", "2i", 0.4371, 0.0916, 0.6162], ["O", "2i", 0.4831, 0.2482, 0.7308], ["O", "2i", 0.4957, 0.2475, 0.3013]], "relaxed_in": "r²SCAN", "starting_structure": "a calculated one from the Materials Project"}, "values": {"host_band_gap_eV": 6.25, "stable_charges": null, "transition_levels": [{"charges": "+1/0", "above_valence_band_eV": null, "below_conduction_band_eV": null}, {"charges": "0/-2", "above_valence_band_eV": 5.8, "below_conduction_band_eV": 0.45}]}, "ground_state": {"method": "r²SCAN", "program": "our DFT code", "energy_above_hull_meV_per_atom": 0, "magnetic_order": "none"}, "notes_on_the_results": {"notes": ["Charges from +2 to −2 were calculated, in a supercell of 71 atoms whose images lie 9.3 Å apart. There, at one mean-value k-point, away from Γ, VASP relaxed 20 defect structures with PBEsol, and then, with r²SCAN, the best at each charge that the defect held. A relaxation stops, often at its first step in the second functional, once it is predicted to gain under 4 meV more in the first or 8 meV in the second, and that gain is counted. One that runs out of steps may have up to 50 meV left. The size correction (after Kumagai and Oba) uses a static permittivity of 7.8 to 8.7 by axis. Of three sites it is on the one that is lowest at a charge of 0, by 0.15 and 0.95 eV in PBEsol. Its other charges were started only there, and on another site its levels may differ. Of the six sites that B has, only three were calculated.", "VASP then ran HSE06 on four of the defect's structures and on the perfect cell, with the atoms held. Those are the states that were stable in r²SCAN or might become so, and the hybrid hasn't tested any other charge. The valence-band top is the perfect cell's highest level, moved by r²SCAN's step from its k-point to the true top, and the gap of 6.2 eV is HSE06's by our DFT code.", "The study in r²SCAN has these doubts. A hole traps itself beside it by 1.45 eV, and in the perfect crystal by 1.33 eV, so the defect hardly binds it, and the energy and levels at a charge of +1 aren't counted. The hybrid ran only on its structures, so a level beside a charge of +1 isn't settled here either.", "As the Fermi level rises through the gap, the defect's charge seems to go from +1 to 0, then −2. (+1/0) isn't settled, and came out 0.64 eV above the valence-band top and 5.61 eV below the conduction-band bottom. (0/−2) lies 5.80 eV above the valence-band top and 0.45 eV below the conduction-band bottom. It takes more than one electron at once (negative U), and there the charge −1 lies 0.15 eV higher.", "Counting from the valence-band top, the study from r²SCAN's energies, in the same gap, has (+1/0) at 1.45 eV; (0/−2) at 5.79 eV. That study's energy at a charge of +1 isn't plain r²SCAN's, whose self-interaction tends to spread a carrier. The trapped hole's energy is taken from its orbital, as calculated in the same structure without that carrier. Not all of that study's levels are settled.", "At a charge of 0, it has 4 O at 1.70 to 1.82 Å, where B had 3 O at 1.35 to 1.40 Å, and lies 0.6 Å off the site, and one O atom has moved 0.8 Å towards the defect's site. At a charge of +1, with one unpaired electron and 76% of the atoms' spin on one O, it has 4 O at 1.70 to 1.81 Å, where B had 3 O at 1.35 to 1.40 Å, and lies 0.5 Å off the site, and one O atom has moved 0.9 Å towards the defect's site. At a charge of −2, it has 3 O at 1.74 to 1.77 Å, where B had 3 O at 1.35 to 1.40 Å, and lies 0.6 Å off the site.", "With self-interaction taken out, the study in r²SCAN traps a hole 1.45 eV from the valence-band top, at a charge of +1. Methods can differ by half an eV or more on such a carrier, even on one structure.", "In the study in r²SCAN, the last electron at a charge of −2 is bound hardly more deeply, if at all, than one that traps itself in the perfect crystal, which gains 0.33 eV with its self-interaction avoided. So it may belong or pass to the host, and that charge may not be stable. HSE06 often makes so wide a gap too narrow, by a few tenths of an eV or, in the widest, by over 2 eV, so levels may lie further from one edge or both than is given, and one just inside the true gap may be missed."], "on_the_method": {"known_error": "This sort of defect wasn't checked systematically, but donors' levels deeper than 0.1 eV were 0.3 eV from measured ones on average, and anion vacancies' 0.5 eV."}}, "run_times": {"this_property": ["Our DFT code, r²SCAN single point (71 atoms, 12 k-points): 17 s on 16 vCPUs (AMD EPYC).", "Our DFT code, HSE06 single point with band energies (71 atoms, 6 k-points, bands at 3 k-points): 6.1 min on 32 vCPUs (AMD EPYC).", "Our DFT code, r²SCAN single point with band energies (71 atoms, 36 k-points, bands at 4 k-points): 32 s on 16 vCPUs (AMD EPYC).", "Our DFT code, r²SCAN DFPT Γ-point phonons, permittivity and Born charges with their ground state (71 atoms, 12 k-points, further k-points of its own for the field's response): 5.9 min on 16 vCPUs (AMD EPYC).", "pydefect, finite-size charge corrections, 28 runs: 2 to 5 s each on 4 vCPUs, summing to 78 s.", "Its runs, timed or not, include those on the perfect crystal, and the semilocal search for the defect's structures."]}}